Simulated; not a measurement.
{"formula": "SrPd3O4", "space_group": "Pm-3n", "property": "relaxed structure and formation energy", "method": {"name": "r²SCAN", "program": "dft", "known_error": "On oxides and halides in our tests, it missed measured formation enthalpies by 0.07 eV per atom and volumes by 1% on average. Its competing phases and elements may have used any of our builds. Put on one zero, their energies agreed within 0.13 meV per atom in nine of ten, but about one magnetic run in fifty ended in another state."}, "notes": ["A learned potential took the relaxation's first steps, and DFT finished it. No distortion of lower symmetry was looked for, except any that an order of spins or orbitals brings, so the crystal may be unstable against one.", "The hull is built from a list of measured and predicted phases of these elements, in the same method. Most of those were relaxed by a learned potential and then loosely by DFT, which in a few left the potential's cell as it was.", "In our tests the cohesive energies of 22 transition metals missed by 0.4 eV per atom on average, and a compound carries its elements' errors in proportion.", "The formation energy is relative to fcc Sr (ferromagnetic in r²SCAN, unlike the real metal; the moments lower that metal by about 8 meV per Sr atom), fcc Pd (ferromagnetic in r²SCAN, unlike the real metal; the moments lower that metal by about 10 meV per Pd atom) and O₂ molecules.", "Our list of phases has no other structure of this formula, so none was compared."], "caution": "Some of these results are doubtful; see the notes after them.", "values": {"formation_energy_eV_per_atom": -1.309, "energy_above_hull_meV_per_atom": 0, "cohesive_energy_eV_per_atom": 4.49, "band_gap_eV": 0.0, "states_at_fermi_level_per_eV_per_atom": 0.14, "unenhanced_sommerfeld_coefficient_mJ_per_K2_per_mol_of_atoms": 0.32, "density_g_per_cm3": 7.83, "volume_Å3_per_atom": 12.48, "magnetic_order": "none", "dimensions_of_bonding": 3, "is_polar": false, "nearest_neighbours_Å": {"Pd–O": 2.07, "Sr–O": 2.53}, "neighbours": {"Sr": "8 O at 2.53 Å [SrO₈ cube]", "Pd": "4 O at 2.07 Å and 2 Pd at 2.92 Å [PdO₄ square]", "O": "3 Pd at 2.07 Å and 2 Sr at 2.53 Å"}, "shortest_distances_of_other_pairs_Å": {"Sr–Pd": 3.27}, "lowest_mixture_of_other_formulas": [{"formula": "PdO", "space_group": "P4_2/mmc", "share_of_atoms": 0.625, "formation_energy_eV_per_atom": -0.586, "structure_is_from": "the Materials Project"}, {"formula": "Sr2PdO3", "space_group": "Immm", "share_of_atoms": 0.375, "formation_energy_eV_per_atom": -2.283, "structure_is_from": "the Materials Project"}], "energy_above_that_mixture_meV_per_atom": -87}, "measured": ["Measured at an unlisted temperature: a = 5.826 Å (Advances in Chemistry Series 98, 28, 1971; COD 1008074). The relaxed volume is 0.9% larger.", "Measured: band gap 0.22 eV (cubic NaPt3O4-type, ceramic, transport measurements).", "Measured: volume 12.36 Å³/atom (diffraction)."], "structure": {"cell": {"a": 5.844}, "sites": [["Sr", "2a", 0, 0, 0], ["Pd", "6c", 0.25, 0, 0.5], ["O", "8e", 0.25, 0.25, 0.25]], "relaxed_in": "r²SCAN", "before_relaxation": {"source": "a measured one from the Crystallography Open Database", "space_group": "Pm-3n", "cell": {"a": 5.826}, "sites": [["Sr", "2a", 0, 0, 0], ["Pd", "6c", 0.25, 0, 0.5], ["O", "8e", 0.25, 0.25, 0.25]]}}, "notes_on_the_results": {"notes": ["The states at the Fermi level are averaged over about 0.1 eV. Its bands overlap so little that this average may be what gives it most of them, so they and the Sommerfeld coefficient are only rough.", "Through its 8 O, Sr shares edges with 12 Pd, and corners with 8 Sr. Through its 4 O, Pd shares edges with 4 Sr, and corners with 8 Pd (Pd–O–Pd 120°).", "The relaxed crystal is itself among the listed phases, one from the Materials Project, and the Materials Project or the COD lists a sample in its space group.", "No lower state came from starting with parallel or opposed spins.", "It has no gap, as the valence and conduction bands overlap, by at least 0.10 eV.", "Its bands, in r²SCAN, touch or overlap only slightly, and that functional can close a real gap."]}, "run_times": {"relaxation_and_ground_state": ["r²SCAN single point, 9 runs (16 atoms): from 4 s (108 k-points, light settings) to 22 s (5×5×5 k-mesh, spin-polarised, light settings) on 4 vCPUs (AMD EPYC), summing to 91 s.", "r²SCAN single point, 3 runs (32 atoms, spin-polarised, light settings): from 11 s to 47 s (both of those: 54 k-points) on 16 vCPUs (AMD EPYC), summing to 71 s.", "r²SCAN relaxation (16 atoms, 256 k-points, 4 steps): 6 s on 16 vCPUs (AMD EPYC).", "r²SCAN single point with band energies, 2 runs (16 atoms, 256 k-points): 6 s (bands at 72 k-points) and 12 s (bands at 147 k-points) on 16 vCPUs (AMD EPYC).", "r²SCAN single point with band energies, 2 runs (16 atoms, 256 k-points): 14 s (bands at 12 k-points) and 16 s (bands at 21 k-points) on 4 vCPUs (AMD EPYC).", "Together these used 33 vCPU-minutes."]}}